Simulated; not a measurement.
{"formula": "MnGeO4", "space_group": "I4_1md", "property": "effective masses", "method": {"name": "r²SCAN+U without spin–orbit coupling or phonons, as the bare bands' conductivity masses, averaged over each edge's carriers at 300 K", "program": "The DFT code and BoltzTraP2 26.3.1", "known_error": "We have no test on magnets, whose masses depend strongly on the functional and the U."}, "notes": ["A carrier's mass is the harmonic mean over directions.", "The distance to the next band is the least at one k-point, among the states within 0.1 eV of the edge.", "The masses are averaged over magnetic domains.", "The moments are held in their order, which a real crystal may have lost at 300 K. Another order, even of nearly the same energy, can halve or double a heavy mass.", "These masses can depend strongly on the U, and with the same U two codes differed by a quarter in one of our tests. Real carriers in such a crystal may hop as small polarons, which are left out.", "The remaining notes are on the crystal's structure and ground state.", "In our tests on oxides, the gap in r²SCAN with a U missed measured ones by 0.5 eV on average, and was about as often too wide as too narrow.", "r²SCAN+U can choose the wrong magnetic order, or give one to a crystal that really has none."], "caution": "Some of these results are doubtful; see the notes after them.", "values": {"electron_mass_mₑ": 1.0, "electron_masses_by_direction_mₑ": {"in the ab plane": 0.72, "along c": 11}, "electron_density_of_states_mass_mₑ": 3.2, "effective_density_of_conduction_states_at_300_K_per_cm3": 1.5e+20, "distance_to_the_next_conduction_band_of_its_spin_eV": 0.17, "hole_mass_mₑ": 1.6, "hole_masses_by_direction_mₑ": {"in the ab plane": 1.5, "along c": 1.8}, "hole_density_of_states_mass_mₑ": 1.5, "effective_density_of_valence_states_at_300_K_per_cm3": 4.7e+19, "distance_to_the_next_valence_band_of_its_spin_eV": 0.36}, "structure": {"cell": {"a": 6.217, "c": 5.774}, "sites": [["Mn", "4a", 0, 0, 0], ["Ge", "4a", 0, 0, 0.4986], ["O", "8b", 0, 0.3058, 0.5012], ["O", "8b", 0, 0.3062, 0.9983]], "relaxed_in": "r²SCAN+U (U = 1.7 eV on Mn)", "starting_structure": "a calculated one from the Alexandria database"}, "ground_state": {"method": "r²SCAN+U", "program": "dft", "energy_above_hull_meV_per_atom": 1, "magnetic_order": "antiferromagnetic"}, "notes_on_the_results": {"notes": ["The gap of these bands, 1.38 eV, is well under HSE06's, 2.55, but HSE06 can overstate the gaps of such compounds, so either may be the nearer.", "The magnetic cell is twice as large as the crystal's primitive cell. That folds the bands, so the next band can be the same one, brought from another wavevector."]}, "run_times": {"this_property": ["r²SCAN+U single point with band energies, 7 runs (24 atoms, 180 k-points, spin-polarised): from 27 s (bands at 1 k-point) to 2.4 min (bands at 295 k-points) on 16 vCPUs (AMD EPYC), summing to 10 min.", "BoltzTraP2, band interpolation and Boltzmann transport (24 atoms, 8 bands, 610 irreducible k-points): 36 s on 4 vCPUs (AMD EPYC).", "Together these used 2.7 vCPU-hours."]}}